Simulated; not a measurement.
{"formula": "AgCuGa2Se4", "space_group": "I-4", "property": "point defect", "of": {"defect": "Yb on Ag's site"}, "method": {"name": "r²SCAN supercell at one k-point, searched from several starting structures in PBEsol, corrected for its size, and set against HSE06's band edges", "program": "VASP 6.6.1, with our DFT code for the band edges and the permittivity, and pydefect 0.10.1 for the correction", "known_error": "Levels of a 4f shell weren't checked against measurement, but in r²SCAN Eu's lay 1.1 and 2.9 eV nearer the valence band, in two crystals, than an empirical model of spectra puts them; formation energies were 0.5 eV off for Schottky and Frenkel pairs, nearly all in halides, and a like calculation of neutral oxygen vacancies was 0.8 eV off."}, "notes": ["Charges from +2 to −1 were calculated, in a supercell of 48 atoms whose images lie 10.7 Å apart. There, at one mean-value k-point, away from Γ, VASP relaxed twelve defect structures with PBEsol, and then, with r²SCAN, the best at each charge that the defect held. A relaxation stops, often at its first step in the second functional, once it is predicted to gain under 4 meV more in the first or 8 meV in the second, and that gain is counted. One that runs out of steps may have up to 50 meV left. The size correction (after Kumagai and Oba) uses a static permittivity of 11.4 to 11.9 by axis.", "Only the nearest neighbours are listed, so longer bonds may be left out.", "The remaining notes are on the crystal's structure and ground state.", "r²SCAN puts Cu's and Ag's filled d levels too high, so such a compound's gap is typically 0.6 to 1.1 eV too narrow, and can close."], "caution": "Some of these results are doubtful; see the notes after them.", "structure": {"cell": {"a": 5.785, "c": 11.144}, "sites": [["Ag", "2a", 0, 0, 0], ["Cu", "2c", 0, 0.5, 0.25], ["Ga", "2b", 0, 0, 0.5], ["Ga", "2d", 0, 0.5, 0.75], ["Se", "8g", 0.2352, 0.2361, 0.3682]], "relaxed_in": "r²SCAN", "starting_structure": "a calculated one from the Materials Project"}, "values": {"stable_charges": null, "transition_levels": null, "formation_energy_with_fermi_level_at_valence_band_top_eV": null, "formation_energy_with_fermi_level_in_mid_gap_eV": null}, "ground_state": {"method": "r²SCAN", "program": "our DFT code", "energy_above_hull_meV_per_atom": 11, "magnetic_order": "none"}, "notes_on_the_results": {"notes": ["The band edges are HSE06's, by our DFT code, 1.3 eV apart. Aligned by the mean electrostatic potential, HSE06's valence-band top lies 0.52 eV below r²SCAN's, and its conduction-band bottom 0.22 eV above r²SCAN's, whose gap is 0.56 eV with the supercell's settings. Unless it is said below, a deep level stays put while those edges move, so its depth changes by that edge's shift.", "The defect's levels aren't settled, since at a charge of 0 a run didn't finish or didn't settle.", "The study goes on without counting those runs of the defect, so none of the numbers below is settled. That leaves no calculated state at a charge of 0, though one there may be stable. It may lie far lower, so any formation energy below may be far too high, and any charge beyond those that were calculated is a guess. As the Fermi level rises through the gap, the defect's charge goes from +1 to 0. (+1/0) isn't settled: at a charge of 0, a state that holds its electron may be missing. It isn't known whether the defect can turn negative.", "At a charge of +1, it has 4 Se at 2.74 Å, where Ag had 4 Se at 2.61 Å.", "Formation energy, not settled: 1.14 eV with the Fermi level in mid-gap (0.49 eV at the valence-band top and 1.78 eV or less at the conduction-band bottom), under the conditions of growth that favour the defect most, with chemical potentials, counted from the elements at 0 K, of −3.78 eV for Yb and 0.00 eV for Ag, in equilibrium with elemental Ag, solid AgGaSe₂ from the Materials Project, solid GaSe from the Materials Project and solid Yb₃Se₄ (structure by analogy). These energies put the crystal 11 meV per atom above its competing phases of other formulas, which is within the functional's error, so it is taken as level with them, which narrows the chemical potentials' range or fixes them.", "At a charge of +1 and 0 at least one starting structure didn't settle, or rearranged the whole cell, and is left out. Where Yb has a partly filled d or f shell, its levels are less sure, since r²SCAN misplaces such a shell. Spin–orbit coupling is left out, though it is strong in the f shell of Yb. Not every starting structure settled in the search for a distortion that traps an electron at a charge of +1, so a lower state at a charge of 0 may have been missed. At a charge of −1 the extra electrons spread widely from each of the search's usual starting structures that settled in PBEsol, whose conduction band lies too low. So three distorted starting structures were relaxed again at a k-point where that band lies 0.44 eV higher. The lowest structure that kept those electrons localised was relaxed in r²SCAN at the usual k-point, and kept them there too.", "These further numbers aren't settled. With a calculated band mass of 0.11 free-electron masses, a hydrogen-like model would bind the electron at a charge of 0 by roughly 0.011 eV."]}, "run_times": {"this_property": ["Our DFT code, r²SCAN single point (8 atoms, 4×4×4 k-mesh): 13 s on 4 vCPUs (Intel Xeon).", "Our DFT code, HSE06 single point with band energies (8 atoms, 75 k-points, bands at 1 k-point): 63 s on 16 vCPUs (Intel Xeon).", "Our DFT code, r²SCAN single point with band energies (8 atoms, 5×5×5 k-mesh, bands at 4 k-points): 13 s on 4 vCPUs (Intel Xeon).", "Our DFT code, r²SCAN DFPT Γ-point phonons, permittivity and Born charges with their ground state (8 atoms, 200 k-points, further k-points of its own for the field's response): 2.5 min on 16 vCPUs (AMD EPYC).", "pydefect, finite-size charge corrections, 12 runs: 1 to 3 s each on 4 vCPUs, summing to 28 s.", "Its runs, timed or not, include those on the perfect crystal, and any on an element, but not those behind its hull of competing phases."]}}